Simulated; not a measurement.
{"material": "amorphous Si₆₈Mg₃₂ oxynitride with 48% N", "family": "silicate glasses and oxynitrides", "design": {"base": "Si", "second": "Mg", "second_percent": 32, "third": null, "third_percent": 0, "fourth": null, "fourth_percent": 0, "nitrogen": 48}, "nominal_atomic_percent": {"Mg": 13.59, "N": 27.62, "O": 29.92, "Si": 28.88}, "method": "One cell of this glass, which learned potentials quenched from the melt and DFT then relaxed. One cell's values scatter about the glass's. Springs kept the hot anions from pairing. So fast a quench leaves more disorder than a real glass has, and the composition may really crystallise or unmix. VASP then calculated the cells in r²SCAN+rVV10 at one k-point, without spin. A cell counts as relaxed if no force is over 0.15 eV/Å. A learned potential proposes how the ions follow a strain or a field, and directions in which it slides are pinned. That can leave one cell's modulus a fifth too high. The moduli are Voigt's averages, an upper bound. Neighbours are counted within 1.32 times the cation's usual distance to its three nearest anions, and their means are over the cations. The mean bond length averages each kind of bond's median. The formation energy is from the elements' crystals and molecules, whose runs had their own cutoff and k-meshes, with no correction. The electrons' responses are plain r²SCAN's. The spectrum is of independent electrons on a finer mesh, with the empty bands raised by HSE06's shift. Tauc's line is fitted where α is 30,000 to 200,000 per cm, and no gap is given where it ends well below the cells' lowest transitions. The index is at 633 nm, from ε∞ in a finite field, with that spectrum's dispersion.", "check_against_measurements": {"summary": "Against measurements on dense films and bulk glasses of oxides and oxynitrides, this method's mean error, and its root-mean-square error in a change, were: density 1% low and 5% (45 cases); Young's modulus 18% low and 21% (29 cases); index 1% high and 3% (34 cases); dielectric constant κ 3% low and 37% (76 cases); Tauc gap 13% low and 23% (31 cases, and 1 with no value). Over amorphous materials of all sorts, they were 1% high and 2% for 50 bond lengths, and 1% high and 13% for 53 coordination numbers. No formation energy or thermal conductivity was compared.", "properties": {"density": {"bar": "met", "least_change_taken_as_resolved": "12%"}, "Young's modulus": {"bar": "missed, with an error in a change of 21% (23% among films), against a bar of 11% and 64% for predicting no change", "least_change_taken_as_resolved": "26%"}, "refractive index": {"bar": "missed, with an error in a change of 4.1% among films, against a bar of 3.5% and 19% for predicting no change", "least_change_taken_as_resolved": "7%"}, "dielectric constant κ": {"bar": "missed, with an error in a change of 37% (45% among films), against a bar of 15% and 90% for predicting no change", "least_change_taken_as_resolved": "45%"}, "Tauc gap": {"bar": "missed, with an error in a change of 23%, against a bar of 9% and 39% for predicting no change", "least_change_taken_as_resolved": "26%"}, "mean bond length": {"bar": "missed, with an error in a change of 2.7% among films, against a bar of 2% and 22% for predicting no change", "least_change_taken_as_resolved": "4%"}, "mean coordination number": {"bar": "missed, with an error in a change of 13% (15% among films), against a bar of 10% and 69% for predicting no change", "least_change_taken_as_resolved": "17%"}}}, "atoms_in_the_cell": {"Mg": 14, "N": 28, "O": 30, "Si": 29}, "density_g_per_cm3": 2.829, "youngs_modulus_gpa": 155.013, "mean_coordination": 4.233, "mean_bond_length_angstrom": 1.829, "formation_energy_ev_per_atom": -2.043, "bulk_modulus_gpa": 107.667, "shear_modulus_gpa": 61.511, "failures": [], "structure_from_the_learned_potential": {"cubic_cell_side_angstrom": 10.613, "positions_angstrom": {"Mg": [[1.202, 0.401, 2.704], [5.906, 2.982, 10.569], [2.845, 1.654, 8.45], [3.325, 9.714, 0.211], [4.885, 4.055, 3.542], [2.512, 7.445, 6.049], [4.957, 0.987, 5.468], [4.618, 8.709, 7.797], [10.236, 6.258, 4.927], [8.989, 8.341, 8.982], [3.19, 6.39, 10.293], [3.973, 1.401, 2.539], [9.766, 9.465, 1.172], [7.941, 2.928, 4.87]], "N": [[10.106, 8.333, 5.098], [1.349, 3.335, 8.341], [6.235, 8.932, 1.847], [8.854, 5.636, 3.592], [7.145, 7.378, 10.381], [3.835, 7.786, 2.987], [1.519, 6.898, 4.2], [7.75, 2.03, 0.342], [3.101, 1.181, 6.37], [0.583, 0.444, 6.537], [3.06, 4.318, 10.551], [10.106, 1.286, 1.762], [8.199, 9.886, 10.425], [7.122, 1.056, 8.565], [2.246, 9.544, 4.621], [9.777, 1.11, 8.91], [5.341, 9.625, 9.832], [4.997, 10.364, 3.837], [8.846, 6.31, 8.785], [2.075, 8.14, 10.078], [9.867, 7.564, 0.377], [3.299, 4.968, 2.755], [2.619, 5.695, 7.425], [6.495, 4.381, 4.625], [2.592, 9.124, 7.352], [0.04, 9.157, 8.452], [8.565, 10.091, 6.786], [2.165, 2.385, 1.822]], "O": [[6.157, 4.781, 10.039], [0.476, 9.173, 2.612], [7.545, 9.299, 4.314], [8.282, 3.133, 2.748], [0.897, 5.704, 9.88], [5.578, 10.42, 7.227], [1.278, 1.668, 4.349], [2.222, 0.078, 9.469], [6.26, 6.397, 2.868], [9.316, 3.708, 8.683], [0.436, 3.092, 10.499], [7.078, 6.614, 5.509], [4.754, 3.016, 1.697], [8.606, 5.138, 0.874], [3.929, 2.439, 4.292], [7.406, 0.684, 2.674], [6.859, 1.467, 5.745], [4.629, 1.672, 9.3], [9.617, 0.288, 4.401], [0.011, 4.04, 2.2], [9.684, 2.636, 5.619], [1.984, 3.72, 5.712], [4.728, 6.717, 8.905], [4.461, 7.29, 6.443], [3.052, 10.287, 2.107], [10.576, 5.205, 6.793], [1.739, 6.66, 1.484], [4.828, 6.802, 0.738], [5.375, 4.899, 7.118], [8.007, 4.563, 6.775]], "Si": [[1.498, 4.527, 7.036], [9.089, 4.571, 2.332], [2.567, 6.462, 2.908], [5.575, 0.431, 8.91], [8.412, 1.719, 1.85], [8.256, 0.902, 9.824], [1.662, 9.242, 8.82], [6.554, 9.999, 3.196], [6.637, 5.135, 6.143], [0.82, 8.489, 4.058], [5.864, 6.298, 10.112], [5.311, 7.493, 2.169], [2.162, 10.339, 6.236], [6.74, 9.05, 0.157], [4.245, 6.022, 7.418], [2.58, 2.315, 5.194], [0.532, 2.628, 1.544], [9.177, 5.049, 7.807], [10.51, 1.36, 5.255], [3.214, 3.757, 1.539], [3.594, 9.429, 3.465], [0.856, 7.139, 0.184], [7.199, 0.488, 6.977], [1.581, 4.235, 9.864], [10.438, 2.636, 8.957], [8.959, 9.545, 5.124], [8.675, 6.428, 10.482], [7.256, 5.858, 4.027], [10.077, 10.495, 7.69]]}}, "structure_relaxed_by_dft": {"cubic_cell_side_angstrom": 10.596, "positions_angstrom": {"Mg": [[1.214, 0.403, 2.683], [5.893, 2.982, 10.551], [2.846, 1.66, 8.447], [3.327, 9.7, 0.207], [4.894, 4.034, 3.514], [2.497, 7.441, 6.04], [4.952, 0.995, 5.472], [4.598, 8.695, 7.787], [10.222, 6.25, 4.924], [8.952, 8.33, 8.968], [3.182, 6.384, 10.321], [3.979, 1.396, 2.524], [9.747, 9.446, 1.172], [7.935, 2.907, 4.852]], "N": [[10.084, 8.317, 5.085], [1.346, 3.328, 8.314], [6.225, 8.922, 1.853], [8.847, 5.64, 3.582], [7.134, 7.376, 10.351], [3.832, 7.769, 2.99], [1.515, 6.881, 4.199], [7.729, 2.03, 0.351], [3.094, 1.189, 6.367], [0.574, 0.44, 6.523], [3.063, 4.315, 10.524], [10.09, 1.283, 1.755], [8.184, 9.877, 10.41], [7.109, 1.064, 8.549], [2.243, 9.531, 4.617], [9.76, 1.106, 8.896], [5.329, 9.615, 9.823], [4.987, 10.351, 3.846], [8.831, 6.306, 8.763], [2.072, 8.129, 10.073], [9.844, 7.548, 0.392], [3.308, 4.955, 2.744], [2.6, 5.693, 7.406], [6.496, 4.365, 4.61], [2.582, 9.108, 7.345], [0.033, 9.14, 8.452], [8.546, 10.066, 6.78], [2.17, 2.368, 1.811]], "O": [[6.149, 4.776, 10.019], [0.481, 9.165, 2.606], [7.524, 9.277, 4.314], [8.281, 3.137, 2.753], [0.887, 5.694, 9.865], [5.563, 10.401, 7.213], [1.284, 1.653, 4.334], [2.22, 0.084, 9.455], [6.255, 6.376, 2.855], [9.308, 3.705, 8.678], [0.446, 3.085, 10.48], [7.066, 6.595, 5.512], [4.758, 3.004, 1.683], [8.593, 5.122, 0.868], [3.932, 2.43, 4.277], [7.385, 0.697, 2.687], [6.851, 1.469, 5.735], [4.623, 1.684, 9.291], [9.589, 0.289, 4.394], [0.026, 4.037, 2.196], [9.679, 2.642, 5.605], [1.98, 3.726, 5.68], [4.712, 6.71, 8.886], [4.453, 7.282, 6.424], [3.055, 10.267, 2.101], [10.552, 5.192, 6.774], [1.75, 6.639, 1.48], [4.826, 6.805, 0.733], [5.349, 4.876, 7.102], [7.984, 4.537, 6.777]], "Si": [[1.491, 4.52, 7.01], [9.088, 4.572, 2.327], [2.567, 6.443, 2.913], [5.566, 0.439, 8.901], [8.397, 1.721, 1.853], [8.24, 0.911, 9.813], [1.655, 9.226, 8.813], [6.538, 9.987, 3.2], [6.621, 5.105, 6.13], [0.818, 8.476, 4.053], [5.855, 6.295, 10.089], [5.302, 7.481, 2.173], [2.158, 10.327, 6.231], [6.727, 9.04, 0.163], [4.23, 6.012, 7.4], [2.58, 2.315, 5.178], [0.535, 2.622, 1.541], [9.157, 5.039, 7.796], [10.495, 1.354, 5.243], [3.21, 3.746, 1.527], [3.59, 9.412, 3.468], [0.849, 7.129, 0.193], [7.185, 0.485, 6.969], [1.585, 4.233, 9.835], [10.424, 2.627, 8.943], [8.936, 9.526, 5.12], [8.663, 6.415, 10.46], [7.251, 5.847, 4.021], [10.058, 10.473, 7.681]]}}, "run_times": ["melt and quench on the learned potential PET-MAD-S 1.6 (with VASP's single points, to correct its pressure), 6 runs (101 to 102 atoms): 9,285 to 9,705 s each on 4 vCPUs (AMD EPYC).", "r²SCAN+rVV10 relaxation in VASP, 6 runs (101 to 102 atoms): 231 to 382 s each on 16 vCPUs (AMD EPYC).", "r²SCAN response to a field in VASP, 4 runs (101 to 102 atoms): 354 to 808 s each on 16 vCPUs (AMD EPYC, Intel Xeon).", "r²SCAN+rVV10 force constants in VASP, 4 runs (101 to 102 atoms): 341 to 593 s each on 16 vCPUs (AMD EPYC, Intel Xeon).", "r²SCAN+rVV10 elastic constants in VASP, 6 runs (101 to 102 atoms): 621 to 1,168 s each on 16 vCPUs (AMD EPYC, Intel Xeon).", "HSE06 levels in VASP, 4 runs (101 to 102 atoms): 128 to 556 s each on 16 vCPUs (AMD EPYC).", "r²SCAN optical spectrum in VASP, 4 runs (101 to 102 atoms): 387 to 975 s each on 16 vCPUs (AMD EPYC)."]}